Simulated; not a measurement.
{"formula": "MgPd6Cu2", "space_group": "P-3m1", "property": "optical response and colour of a metal", "method": {"name": "r²SCAN", "program": "dft", "known_error": "In our tests on 21 metals, its reflectance near 633 nm missed the measured one by 4 percentage points in the median, but by 19 to 28 in copper, TiN and AuAl₂, and in an earlier test by 38 in VN."}, "notes": ["The spectrum is that of independent particles, without local fields or spin–orbit coupling. The free electrons' damping isn't calculated, but taken as 0.1 eV. The transitions between bands are smeared by 0.1 eV, and their lifetimes, which would smooth peaks and dips, are left out.", "A reflectance is a flat surface's at normal incidence, and the colour is that of its mirror reflection in daylight. They and ε are means over polarisations. The film is free-standing and has that mean ε, and the sunlight is AM1.5G. The sphere is far smaller than the wavelength, and a value for a range is a mean over photon energy.", "r²SCAN puts the filled d bands of Cu too high, so any transitions from them begin too low, in a true metal by some tenths of an eV.", "The lowest plasmon is taken as the first energy at which ε₁ rises through zero with an ε₂ under 2, or under 5 if that zero is sharp. The strongest peak of energy loss can lie far higher."], "values": {"unscreened_plasma_energy_of_free_electrons_eV": 4.16, "least_unscreened_plasma_energy_over_polarisations_eV": 3.68, "polarisation_of_plasmon_and_onset": "along c", "lowest_plasmon_eV": 7.31, "interband_onset_eV": null, "reflectance_percent": {"450 nm": 55, "550 nm": 60, "633 nm": 65, "650 nm": 65}, "permittivity_at_633_nm": {"ε1": -9.9, "ε2": 17}, "interband_ε2": {"0.5 eV": 105, "0.75 eV": 69, "1 eV": 43, "1.25 eV": 31, "1.5 eV": 26, "2 eV": 16, "3 eV": 10, "5 eV": 6.1}, "plasmonic_quality_−ε1/ε2_at_633_nm": 0.58, "colour_CIELAB": {"L*": 82, "a*": 2, "b*": 5, "C*": 5}, "sunlight_absorbed_by_an_opaque_piece_percent": 34, "daylight_through_a_10_nm_film_percent": 28, "width_of_hyperbolic_range_eV": 0.0, "absorption_of_a_small_sphere_in_water_um2_per_um3": {"400 to 700 nm": 20, "700 to 1350 nm": 4.3}, "mean_interband_ε2_from_800_to_2500_nm": 50}, "structure": {"cell": {"a": 4.339, "c": 7.907}, "sites": [["Mg", "1a", 0, 0, 0], ["Pd", "2c", 0, 0, 0.3236], ["Pd", "2d", "1/3", "2/3", 0.1093], ["Pd", "2d", "1/3", "2/3", 0.451], ["Cu", "2d", "1/3", "2/3", 0.7763]], "relaxed_in": "r²SCAN", "starting_structure": "a calculated one from the Alexandria database"}, "ground_state": {"method": "r²SCAN", "program": "dft", "energy_above_hull_meV_per_atom": 58, "magnetic_order": "none"}, "notes_on_the_results": {"notes": ["The free electrons' plasma energy is 4.16 eV (3.7 across c and 5.0 along c). The plasmon is given for light polarised along c, where the crystal conducts best. With the transitions between bands, the lowest plasmon lies at 7.31 eV, where that polarisation's ε₁ rises through zero and ε₂, with the free electrons' part, is 2.0. By axis, the lowest plasmons are: none under 8 eV (a zero at 7.21 eV is too damped) across c and 7.31 eV along c.", "For light polarised along c, the ε₂ of the transitions between bands is already over 1 at 0.3 eV, the lowest energy that is looked at, so no onset is given. A clear window, in which it stays under 1 just above the plasmon, is looked for only where the plasmon lies under 5 eV.", "At 633 nm, depending on the polarisation, it reflects 66% across c and 62% along c, a contrast of 4 points.", "The absorption of a small sphere of it in water has no strong, clear peak between 0.5 and 5 eV, but rises to 80 μm² per μm³ by 5 eV. The sphere's plasmon needs ε₁ near −3.5 and a small ε₂.", "From 7.21 eV to 7.30 eV, ε₁ is negative for one polarisation and positive for another. But to count as hyperbolic it has to be larger in size than ε₂ in both, and no such range is 0.05 eV wide. Within that stretch it comes nearest at 7.27 eV, where ε is 0.07 + 2.1i across c and −0.06 + 2.0i along c.", "The remaining notes are on the crystal's structure and ground state.", "Another structure of this formula, one from Alexandria in space group P4_2/mnm, lies 33 meV per atom below the crystal."]}, "run_times": {"this_property": ["r²SCAN single point with independent-particle optics (9 atoms, 576 k-points, 150 bands, k·p interpolation between the k-points): 2.7 min on 4 vCPUs (Intel Xeon)."]}}